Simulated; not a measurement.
{"formula": "Mg5Ag6Al", "space_group": "Immm", "property": "optical response and colour of a metal", "method": {"name": "r²SCAN", "program": "dft", "known_error": "In our tests on 21 metals, its reflectance near 633 nm missed the measured one by 4 percentage points in the median, but by 19 to 28 in copper, TiN and AuAl₂, and in an earlier test by 38 in VN."}, "notes": ["The spectrum is that of independent particles, without local fields or spin–orbit coupling. The free electrons' damping isn't calculated, but taken as 0.1 eV. The transitions between bands are smeared by 0.1 eV, and their lifetimes, which would smooth peaks and dips, are left out.", "A reflectance is a flat surface's at normal incidence, and the colour is that of its mirror reflection in daylight. They and ε are means over polarisations. The film is free-standing and has that mean ε, and the sunlight is AM1.5G. The sphere is far smaller than the wavelength, and a value for a range is a mean over photon energy. The dip is the lowest clear local minimum from 390 to 750 nm, and its place is only rough.", "r²SCAN puts the filled d bands of Ag too high, so any transitions from them begin too low, in a true metal by some tenths of an eV.", "The lowest plasmon is taken as the first energy at which ε₁ rises through zero with an ε₂ under 2, or under 5 if that zero is sharp. The strongest peak of energy loss can lie far higher. Over 8 eV ε₁ often grazes zero, so the plasmon can be many eV wide, and another zero could have counted. Its energy hasn't been tested against measurement."], "structure": {"cell": {"a": 4.611, "b": 6.65, "c": 13.796}, "sites": [["Mg", "2a", 0, 0, 0], ["Mg", "4i", 0, 0, 0.328], ["Mg", "4j", 0.5, 0, 0.165], ["Ag", "4h", 0, 0.235, 0.5], ["Ag", "8l", 0, 0.2578, 0.1617], ["Al", "2d", 0.5, 0, 0.5]], "relaxed_in": "r²SCAN", "starting_structure": "a calculated one from the Alexandria database"}, "values": {"unscreened_plasma_energy_of_free_electrons_eV": 7.47, "least_unscreened_plasma_energy_over_polarisations_eV": 7.2, "polarisation_of_plasmon_and_onset": "none, as they are those of the mean ε", "lowest_plasmon_eV": 8.18, "interband_onset_eV": null, "reflectance_percent": {"450 nm": 78, "550 nm": 70, "633 nm": 61, "650 nm": 59}, "permittivity_at_633_nm": {"ε1": -5.5, "ε2": 23}, "dip_in_reflectance": {"wavelength_nm": 690, "reflectance_percent": 58}, "interband_ε2": {"0.5 eV": 56, "0.75 eV": 25, "1 eV": 10, "1.25 eV": 8.8, "1.5 eV": 9.0, "2 eV": 23, "3 eV": 6.4, "5 eV": 2.2}, "plasmonic_quality_−ε1/ε2_at_633_nm": 0.24, "colour_CIELAB": {"L*": 87, "a*": -4, "b*": -7, "C*": 8}, "sunlight_absorbed_by_an_opaque_piece_percent": 22, "daylight_through_a_10_nm_film_percent": 16, "width_of_hyperbolic_range_eV": 0.0, "absorption_of_a_small_sphere_in_water_um2_per_um3": {"400 to 700 nm": 11, "700 to 1350 nm": 4.5}, "mean_interband_ε2_from_800_to_2500_nm": 18}, "ground_state": {"method": "r²SCAN", "program": "dft", "energy_above_hull_meV_per_atom": 0, "magnetic_order": "none"}, "notes_on_the_results": {"notes": ["The free electrons' plasma energy is 7.47 eV (7.6 along a, 7.6 along b and 7.2 along c). With the transitions between bands, the lowest plasmon lies at 8.18 eV, where the mean ε₁ rises through zero and ε₂, with the free electrons' part, is 1.4.", "Up to 8 eV, the mean ε₂ of the transitions between bands has a local peak of 25 at 2.1 eV. It is already over 1 at 0.3 eV, the lowest energy that is looked at, so no onset is given. A clear window, in which it stays under 1 just above the plasmon, is looked for only where the plasmon lies under 5 eV.", "At 633 nm, depending on the polarisation, it reflects 58% along a, 60% along b and 63% along c, a contrast of 5 points.", "Between 0.5 and 5 eV, a small sphere of it in water absorbs with its most prominent peak at 4.93 eV, where its cross-section for each volume is 215 μm² per μm³ and ε is −3.0 + 2.3i. The sphere's plasmon needs ε₁ near −3.5 and a small ε₂."]}, "run_times": {"this_property": ["r²SCAN single point with independent-particle optics (12 atoms, 320 k-points, 160-point k-mesh for the optics, 149 bands, k·p interpolation between the k-points): 2.4 min on 4 vCPUs (AMD EPYC)."]}}